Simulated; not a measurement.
{"formula": "V3PN", "space_group": "Cmcm", "property": "phonon spectrum", "method": {"name": "harmonic phonons by finite displacements in r²SCAN", "program": "The DFT code for the forces and phonopy 4.13 for the interpolation, with our own scripts for the force constants and sums", "known_error": "In our tests on crystals that r²SCAN makes metals without moments, the entropy at 298 K was typically 2% from the measured one and at worst 13% too low (13 crystals), the highest optical frequency at Γ, without any longitudinal shift, typically 4% and at worst 14% (14), and the zone's boundary wasn't tested."}, "notes": ["The force constants are from frozen waves at 14 distinct wavevectors, on a superlattice that is at least 12 Å across.", "The electrons are smeared by 0.15 eV, which weakens any anomaly that comes from the Fermi surface.", "The sums over the modes are given whether or not the crystal survives to each temperature, and leave out anharmonicity, thermal expansion and the electrons' part.", "The k-points can move a metal's low modes far: in our tests a denser mesh raised one by half in one metal, and made a large imaginary one real in another.", "An instability that the Fermi surface causes between the calculated wavevectors could be missed, as could a weak one to a uniform strain.", "The Debye temperature is that of a Debye spectrum with the same mean frequency, and can lie far from the usual one, which rests on the sound waves.", "The dispersion's lines are in the reciprocal axes of the conventional cell, and run from Γ up to the wave that doubles the primitive cell. A point with * is interpolated, which is least sure for the lowest branches, and can make a real mode imaginary.", "Wavevectors q are in the reciprocal axes of the conventional cell. After ≡ comes the shortest equivalent one."], "values": {"has_imaginary_modes": false, "highest_frequency_cm-1": 679, "optical_frequencies_at_gamma_cm-1": [139, 161, 185, 202, 211, 215, 218, 237, 238, 248, 256, 256, 268, 283, 366, 383, 386, 393, 395, 398, 403, 493, 509, 554, 558, 660, 667], "frequencies_at_zone_boundary_cm-1": {"q = (1, 0, 1/2) ≡ (0, 1, 1/2)": [71, 71, 165, 165, 173, 173, 194, 194, 234, 234, 240, 240, 250, 250, 263, 263, 300, 300, 382, 382, 404, 404, 409, 409, 507, 507, 538, 538, 666, 666], "q = (0, 0, 1/2)": [85, 85, 117, 117, 162, 162, 183, 183, 228, 228, 231, 231, 266, 266, 268, 268, 316, 316, 388, 388, 394, 394, 398, 398, 498, 498, 558, 558, 663, 663], "q = (1, 0, 0) ≡ (0, 1, 0)": [90, 120, 140, 143, 149, 167, 200, 207, 218, 230, 231, 234, 242, 244, 248, 268, 271, 347, 372, 383, 392, 401, 410, 417, 502, 513, 537, 539, 665, 666], "q = (1/2, 1/2, 0)": [100, 129, 140, 174, 175, 185, 200, 212, 213, 213, 228, 233, 238, 243, 248, 256, 268, 357, 363, 373, 381, 386, 458, 459, 527, 530, 531, 540, 661, 679], "q = (1/2, 1/2, 1/2)": [129, 129, 150, 150, 189, 189, 195, 195, 208, 208, 218, 218, 233, 233, 264, 264, 325, 325, 362, 362, 379, 379, 459, 459, 529, 529, 532, 532, 664, 664]}, "dispersion_cm-1": {"(ζ, 0, 0)": {"ζ = 0": [0, 0, 0, 139, 161, 185, 202, 211, 215, 218, 237, 238, 248, 256, 256, 269, 283, 366, 383, 386, 393, 395, 398, 403, 493, 509, 554, 558, 660, 667], "ζ = 1/2": [104, 131, 147, 165, 180, 193, 200, 206, 213, 221, 230, 233, 237, 242, 244, 256, 264, 357, 366, 371, 380, 384, 458, 461, 527, 529, 530, 537, 662, 679], "ζ = 1": [90, 120, 140, 143, 149, 167, 200, 207, 218, 230, 231, 234, 242, 244, 248, 268, 271, 347, 372, 383, 392, 401, 410, 417, 502, 513, 537, 539, 665, 666]}, "(0, ζ, 0)": {"ζ = 0": [0, 0, 0, 139, 161, 185, 202, 211, 215, 218, 237, 238, 248, 256, 256, 269, 283, 366, 383, 386, 393, 395, 398, 403, 493, 509, 554, 558, 660, 667], "ζ = 1/2": [66, 88, 96, 159, 166, 169, 182, 201, 206, 231, 234, 238, 239, 246, 259, 268, 281, 358, 383, 383, 392, 396, 406, 408, 503, 505, 543, 549, 663, 665], "ζ = 1": [90, 120, 140, 143, 149, 167, 200, 207, 218, 230, 231, 234, 242, 244, 248, 268, 271, 347, 372, 383, 392, 401, 410, 417, 502, 513, 537, 539, 665, 666]}, "(0, 0, ζ)": {"ζ = 0": [0, 0, 0, 139, 161, 185, 202, 211, 215, 218, 237, 238, 248, 256, 256, 269, 283, 366, 383, 386, 393, 395, 398, 403, 493, 509, 554, 558, 660, 667], "ζ = 1/4*": [44, 59, 99, 119, 159, 170, 185, 216, 217, 218, 239, 241, 253, 255, 265, 269, 290, 350, 386, 387, 391, 396, 399, 401, 494, 505, 555, 558, 661, 666], "ζ = 1/2": [85, 85, 117, 117, 162, 162, 183, 183, 228, 228, 231, 231, 266, 266, 268, 268, 316, 316, 388, 388, 394, 394, 398, 398, 498, 498, 558, 558, 663, 663]}}, "density_of_states": {"bin_width_cm-1": 40, "percent_of_modes": [0, 1, 3, 9, 10, 17, 14, 2, 2, 14, 4, 3, 2, 11, 0, 0, 7]}, "mean_frequency_cm-1": 322, "mean_frequency_by_element_cm-1": {"V": 238, "P": 353, "N": 541}, "debye_temperature_of_the_mean_frequency_K": 617, "widest_gap_cm-1": 102, "branch_groups": [{"branches": 24, "range_cm-1": [0, 461], "kinetic_energy_percent": {"V": 73, "P": 25}}, {"branches": 4, "range_cm-1": [493, 558], "kinetic_energy_percent": {"N": 91}}, {"branches": 2, "range_cm-1": [660, 679], "kinetic_energy_percent": {"N": 88, "V": 12}}], "zero_point_energy_meV_per_atom": 59.8, "vibrational_free_energy_meV_per_atom": {"50 K": 60, "100 K": 59, "200 K": 50, "298 K": 33, "600 K": -55, "1000 K": -229}, "vibrational_entropy_J_per_K_mol_atoms": {"50 K": 0.7, "100 K": 4.0, "200 K": 12.5, "298 K": 19.8, "600 K": 35.3, "1000 K": 47.5}, "isochoric_heat_capacity_J_per_K_mol_atoms": {"50 K": 2.1, "100 K": 8.1, "200 K": 16.3, "298 K": 20.1, "600 K": 23.5, "1000 K": 24.4}, "isochoric_specific_heat_at_298_K_J_per_g_K": 0.508, "mean_on_site_force_constant_N_per_m": {"V": 198, "P": 246, "N": 254}, "rms_displacement_along_one_axis_at_298_K_Å": {"V": 0.066, "P": 0.063, "N": 0.064}, "rms_displacement_along_one_axis_at_0_K_Å": {"V": 0.04, "P": 0.043, "N": 0.05}, "rms_displacement_by_axis_at_298_K_Å": {"V": {"a": 0.065, "b": 0.074, "c": 0.058}, "P": {"a": 0.057, "b": 0.068, "c": 0.062}, "N": {"a": 0.065, "b": 0.063, "c": 0.065}}}, "measured": ["Measured: Debye temperature 489 K (polycrystal, calorimetric, T^3 term of low-temperature heat capacity)."], "structure": {"cell": {"a": 3.1, "b": 9.652, "c": 7.338}, "sites": [["V", "4c", 0, 0.0661, 0.25], ["V", "8f", 0, 0.3654, 0.0508], ["P", "4c", 0, 0.748, 0.25], ["N", "4a", 0, 0, 0]], "relaxed_in": "r²SCAN", "starting_structure": "a calculated one from the Materials Project"}, "ground_state": {"method": "r²SCAN", "program": "dft", "energy_above_hull_meV_per_atom": 17, "magnetic_order": "none"}, "notes_on_the_results": {"notes": ["The zone's boundary is listed only where a wave doubles the cell. The softest mode there has 81% of its kinetic energy on V and 16% on P. V moves furthest."]}, "run_times": {"this_property": ["r²SCAN single point, 37 runs: from 57 s (10 atoms, 1,024 k-points) to 8.3 min (20 atoms, 512 k-points) on 4 vCPUs, summing to 2.3 h.", "r²SCAN single point, 53 runs: from 22 s (10 atoms, 1,024 k-points) to 8.1 min (40 atoms, 256 k-points) on 16 vCPUs, summing to 3.5 h.", "r²SCAN single point, 11 runs (40 atoms, 256 k-points): 7 to 8 s each on one H100 GPU, summing to 81 s.", "phonopy, phonon spectrum and thermal properties from given force constants (10 atoms): 2 s on 4 vCPUs (AMD EPYC).", "phonopy, phonon density of states from given force constants (10 atoms): 3 s on 4 vCPUs (Intel Xeon).", "phonopy, phonon dispersion from given force constants (10 atoms): 2 s on 4 vCPUs (AMD EPYC).", "Together these used 65 vCPU-hours and 81 s of an H100."]}}